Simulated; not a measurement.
{"formula": "ReAl12", "space_group": "Im-3", "property": "surface energy and work function", "of": {"face": "(2 1 1)", "termination": "half a plane of Al, with Al at 0.20 Å beneath it as cut"}, "method": {"name": "r²SCAN on a slab", "program": "dft", "known_error": "In our r²SCAN tests, work functions were 0.2 eV too low on average and up to 0.7 (37 faces of 16 crystals), and five elements' mean surface energies within 21% of measurement; compounds' are untested."}, "notes": ["The surface stress is rough: in our test on one face of a metal, it went from 0.8 to 1.9 N/m with the mesh and the thickness.", "The cut leaves half of one plane on each side, and a face that ends in a whole plane can have very different values.", "The cut breaks 40.8 Al–Al (2.74 to 2.87 Å) and 5.8 Re–Al (2.70 Å) bonds per nm², for the two new faces together.", "The slab is bare and stoichiometric. A learned potential (PET-OMat) chose its cut and starting positions, from which r²SCAN relaxed it. A reconstruction may have been missed, and no other thickness was tried.", "The values leave out spin–orbit coupling."], "values": {"surface_energy_J_per_m2": 1.29, "work_function_eV": 4.16, "tensile_surface_stress_averaged_over_directions_N_per_m": 1.0, "outer_atoms_move_out_from_slab_middle_A": {"Al": -0.22}}, "structure": {"cell": {"a": 7.481}, "sites": [["Re", "2a", 0, 0, 0], ["Al", "24g", 0, 0.1876, 0.308]], "relaxed_in": "r²SCAN", "starting_structure": "a calculated one from the Materials Project", "slab": {"atoms": 52, "thickness_A": 12.2, "surface_cell": {"a": 6.48, "b": 10.58, "gamma": 90.0}}}, "ground_state": {"method": "r²SCAN", "program": "dft", "energy_above_hull_meV_per_atom": 0, "magnetic_order": "none"}, "notes_on_the_results": {"notes": ["Another cut of this face gives 1.39 J/m², as the mean of its two sides."]}, "run_times": {"this_property": ["The learned potential PET-OMat, first guess at the structure, which DFT may not use (13 atoms): 8 s on 4 vCPUs (AMD EPYC).", "The learned potential PET-OMat, screening and relaxations of candidate slabs, 4 runs: from 35 s (at most 112 atoms, 1 face) to 1.8 min (at most 112 atoms, 8 faces) on 16 vCPUs (Intel Xeon), summing to 4.3 min.", "r²SCAN relaxation in a fixed cell, 4 runs (cell with vacuum, 5 steps): from 13 s (26 atoms, 36 k-points) to 62 s (52 atoms, 24 k-points) on 16 vCPUs (AMD EPYC), summing to 2.3 min.", "r²SCAN single point, 7 runs: from 15 s (26 atoms, 81 k-points, cell with vacuum) to 97 s (52 atoms, 54 k-points, cell with vacuum) on 16 vCPUs, summing to 4.6 min.", "Together these used 3.0 vCPU-hours.", "These runs were for 4 cuts of its faces together."]}}